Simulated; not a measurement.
{"formula": "Ca3MgNi8", "space_group": "R3m", "property": "magnetic moments under pressure", "method": {"name": "r²SCAN, from cells of slightly less and more volume with the shape and atoms relaxed, at 0 K", "program": "dft", "known_error": "In our tests of r²SCAN on three strongly magnetic metals, the net moment's fall with pressure was within 12% of the measured one in two of them, but three times too small in YFe₂, and in 29 crystals whose d ln m/d ln V was 1 or more, another meta-GGA found no magnetic order in half, and typically differed by a factor of two in the rest."}, "caution": "The crystal's structure or ground state is in some doubt; see the notes after the results.", "structure": {"cell": {"a": 4.967, "c": 24.404}, "sites": [["Ca", "3a", 0, 0, 0], ["Ca", "3a", 0, 0, 0.1265], ["Ca", "3a", 0, 0, 0.5037], ["Mg", "3a", 0, 0, 0.6269], ["Ni", "3a", 0, 0, 0.3135], ["Ni", "3a", 0, 0, 0.8142], ["Ni", "9b", 0.1656, 0.8344, 0.8996], ["Ni", "9b", 0.169, 0.831, 0.3952]], "relaxed_in": "r²SCAN", "starting_structure": "a calculated one from the Alexandria database"}, "values": {"log_moment_slope_with_log_volume": 2.72, "hydrostatic_bulk_modulus_GPa": 107}, "ground_state": {"method": "r²SCAN", "program": "dft", "energy_above_hull_meV_per_atom": 4, "magnetic_order": "ferromagnetic", "kind_of_order_is_decided_in_this_method": false}, "notes_on_the_results": {"notes": ["With 2% less and more volume (steps of 0.02 in ln V), and the shape and atoms relaxed, in the same magnetic order, the pressure changes by +2.24 and −2.05 GPa, which is a bulk modulus of 107 GPa. Each 1% of volume changes a by 0.33% and c by 0.33%.", "The integral of the spin density's size, which is 0.23 μB per atom, changes by −5.49% when squeezed and by +5.37% when stretched, so d ln m/d ln V is 2.72. The net moment changes by −0.091 and +0.090 μB per formula unit.", "The remaining notes are on the crystal's structure and ground state.", "The magnetic order is undecided, since the lowest states are too close to rank with confidence. DFT often gives a metal weak moments that the real one lacks, so this one's may not be real."]}, "run_times": {"this_property": ["r²SCAN relaxation in a fixed cell, 5 runs (12 atoms, 500 k-points, spin-polarised): from 27 s (1 step) to 50 s (3 steps) on 16 vCPUs (AMD EPYC), summing to 3.3 min."]}}